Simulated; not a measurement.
{"formula": "TlCdMoF6", "space_group": "P-31c", "property": "refractive index and optical absorption", "method": {"name": "r²SCAN+U by independent particles, moved to HSE06's gap, without excitons, local fields, phonons or spin–orbit coupling", "program": "dft", "known_error": "We have no test on magnets, and in our tests on 54 other crystals with direct gaps over 1.2 eV, it missed the refractive index measured below the gap by 3% on average."}, "notes": ["In a magnet one shift for all transitions is crude, and those within an ion's own shell, which colour many such crystals, are missing. With Tl, spin–orbit coupling could lower the edge by anything from almost nothing to about 1.2 eV, and no value from this spectrum is corrected for that. If p, d or f levels of Tl form a band edge, spin–orbit coupling mixes them, which can brighten a weak or forbidden transition, though not one that parity forbids, and can shrink the spread between polarisations.", "Spin–orbit coupling, which is left out, may change the gap and this spectrum.", "The onsets share the error of HSE06's gap. In our one test on a magnet of a 4d or 5d metal HSE06's gap was about 2 eV wider than the measured one, and in 44 magnetic insulators of 3d metals it missed by 0.7 eV on average.", "The remaining notes are on the crystal's structure and ground state.", "The gap in r²SCAN+U may be too narrow, but a U on Mo or W can also open a gap in a crystal that is really a metal.", "r²SCAN+U can choose the wrong magnetic order, or give one to a crystal that really has none."], "caution": "The crystal's structure or ground state is in some doubt; see the notes after the results.", "values": {"refractive_index_at_long_wavelengths": 1.62, "electronic_permittivity": 2.63, "refractive_index_at_589_nm": 1.65, "refractive_index_at_589_nm_by_polarisation": {"across c": 1.66, "along c": 1.63}, "birefringence_at_long_wavelengths": 0.021, "birefringence_at_589_nm": 0.022, "abbe_number": 31, "onset_of_direct_absorption_at_1_per_μm_eV": 3.82, "onset_above_band_gap_eV": 0.42, "onset_of_direct_absorption_at_10_per_μm_eV": 5.35, "direct_absorption_at_589_nm_per_μm": 0, "efficiency_of_an_ideal_solar_cell_0.5_μm_thick_by_direct_absorption_percent": 0.2}, "structure": {"cell": {"a": 5.847, "c": 11.402}, "sites": [["Tl", "2b", 0, 0, 0], ["Cd", "2c", "1/3", "2/3", 0.25], ["Mo", "2d", "2/3", "1/3", 0.25], ["F", "12i", 0.0218, 0.3799, 0.6531]], "relaxed_in": "r²SCAN+U (U = 2.7 eV on Mo)", "starting_structure": "a calculated one from the Alexandria database"}, "ground_state": {"method": "r²SCAN+U", "program": "dft", "energy_above_hull_meV_per_atom": 41, "magnetic_order": "ferromagnetic", "kind_of_order_is_decided_in_this_method": false}, "notes_on_the_results": {"notes": ["Every transition is moved up by 0.09 eV, which makes the least direct gap 3.54 eV, as in HSE06. The band gap in HSE06 is 3.40 eV, and without a phonon or the flip of a spin nothing is absorbed between the two.", "The transition across r²SCAN+U's least direct gap, at Γ, is forbidden or nearly so: its Kane energy 2|p|²/m is under 0.01 eV. The first transition at that point whose mean Kane energy is 1 eV or more lies 1.35 eV higher.", "Some polarisation reaches 1 per μm at 3.79 eV, and at 3.98 eV all of them do, a spread of 0.19 eV. By axis, it is first reached at 3.79 eV across c and 3.98 eV along c.", "Up to 11 eV, the mean ε₂, smoothed by 0.1 eV, has 5 peaks, of which the lowest in energy and the most prominent are 0.21 at 4.1 eV, 1.7 at 5.6 eV, 3.0 at 7.6 eV and 2.5 at 9.0 eV.", "The remaining notes are on the crystal's structure and ground state.", "The magnetic order is undecided, since the lowest states are too close to rank with confidence.", "The gap depends on the order: in r²SCAN+U and on the same k-points, another state, with opposed spins and no net moment, has a gap that is 0.11 eV wider."]}, "run_times": {"this_property": ["HSE06 single point with band energies (18 atoms, 32 k-points, bands at 2 k-points, spin-polarised): 95 s on 16 vCPUs (Intel Xeon).", "PBEsol+U single point (18 atoms, 12 k-points, spin-polarised): 5 s on 4 vCPUs (AMD EPYC).", "HSE06 single point (18 atoms, 32 k-points, spin-polarised): 35 s on 16 vCPUs (Intel Xeon).", "r²SCAN+U single point with independent-particle optics (18 atoms, 150 k-points, 75-point k-mesh for the optics, 169 bands, k·p interpolation between the k-points, spin-polarised): 35 s on 16 vCPUs (Intel Xeon).", "r²SCAN+U single point with independent-particle optics (18 atoms, 150 k-points, 1 k-point for the optics, 42 empty bands, spin-polarised): 34 s on 16 vCPUs (Intel Xeon).", "Together these used 53 vCPU-minutes."]}}